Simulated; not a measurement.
{"formula": "Pd2Pt3B2", "space_group": "C2/m", "property": "plasma frequency and Fermi velocity", "method": {"name": "r²SCAN", "program": "The DFT code and BoltzTraP2 26.3.1", "known_error": "In our tests on 28 metals, its plasma frequencies missed the measured ones by 13% in the median and were mostly too high, most of all in the magnets Fe and FeSn, at 1.7 and 2.6 times the measured."}, "notes": ["BoltzTraP2 interpolated the bands from 614 irreducible k-points. The sums over the Fermi surface are at 300 K, without spin–orbit coupling. The plasma frequency is Drude's, unscreened. All electrons are taken to have one mean free path λ, which isn't calculated. Correlations that make electrons heavier are left out."], "values": {"plasma_frequency_eV": 5.0, "rms_fermi_velocity_1e5_m_per_s": 6.01, "resistivity_times_mean_free_path_1e-16_ohm_m2": 12.5, "lowest_plasma_frequency_eV": 4.56, "highest_plasma_frequency_eV": 5.51, "resistivity_times_mean_free_path_along_best_axis_1e-16_ohm_m2": 11.0, "resistivity_times_mean_free_path_along_worst_axis_1e-16_ohm_m2": 14.0}, "structure": {"cell": {"a": 9.311, "b": 2.845, "c": 7.326, "beta": 110.24}, "sites": [["Pd", "4i", 0.3187, 0, 0.2075], ["Pt", "2a", 0, 0, 0], ["Pt", "4i", 0.1059, 0, 0.4102], ["B", "4i", 0.3486, 0, 0.7765]], "relaxed_in": "r²SCAN", "starting_structure": "a calculated one from the Alexandria database"}, "ground_state": {"method": "r²SCAN", "program": "dft", "energy_above_hull_meV_per_atom": 63, "magnetic_order": "none"}, "notes_on_the_results": {"notes": ["The plasma frequency is 5.51 eV normal to the bc plane, 4.89 along c and 4.56 along b, with a root mean square of 5.00. On their own k-mesh, these sums have 0.34 states per eV and atom at the Fermi level.", "The resistivity times λ is 11.0 × 10⁻¹⁶ Ω m² at 18° from the normal to the bc plane, 12.7 at 18° from c and 14.0 along b, with a harmonic mean of 12.5."]}, "run_times": {"this_property": ["r²SCAN single point with band energies, 3 runs (7 atoms, 576 k-points): from 5 s (bands at 221 k-points) to 13 s (bands at 320 k-points) on 16 vCPUs, summing to 25 s.", "BoltzTraP2, band interpolation and Boltzmann transport, 2 runs (7 atoms, 5 bands): 6 s (221 irreducible k-points) and 7 s (614 irreducible k-points) on 4 vCPUs (AMD EPYC).", "Together these used 7.5 vCPU-minutes."]}}